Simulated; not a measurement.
{"formula": "Na3Rh(NO2)6", "space_group": "R-3m", "property": "Bader charges", "method": {"name": "r²SCAN, with Bader's analysis of the density", "program": "our DFT code", "known_error": "In our tests on over 100 crystals, our DFT code's and VASP's mean charges of an element differed by 0.01 e in the median, and by about 0.3 e at most, in perchlorates, where our DFT code's match a calculation with all the electrons."}, "notes": ["A Bader charge is not an oxidation state: in a salt it's usually smaller, and in an alloy it also counts how the atoms share the space.", "Our own script averages the atoms' charges, and gives any maximum of the density on a bond between two like atoms of a non-metal or metalloid to those atoms.", "The remaining notes are on the crystal's structure and ground state.", "In our tests on compounds of Rh, Ir, Pd, Pt or Au with oxygen or a halogen, the gap in r²SCAN was typically 30 to 50% narrower than HSE06's, which may itself be too wide."], "values": {"mean_charges_e": {"Na": 0.91, "Rh": 1.18, "N": 0.5, "O": -0.57}, "mean_basin_volumes_Å3": {"Na": 8.5, "Rh": 12.6, "N": 7.5, "O": 15.4}}, "structure": {"cell": {"a": 7.945, "c": 14.718}, "sites": [["Na", "3a", 0, 0, 0], ["Na", "6c", 0, 0, 0.2328], ["Rh", "3b", 0, 0, 0.5], ["N", "18h", 0.1259, 0.8741, 0.5773], ["O", "18h", 0.1244, 0.8756, 0.6607], ["O", "18h", 0.1283, 0.8717, 0.1291]], "relaxed_in": "r²SCAN", "starting_structure": "a measured one from the Crystallography Open Database"}, "ground_state": {"method": "r²SCAN", "program": "our DFT code", "energy_above_hull_meV_per_atom": 65, "magnetic_order": "none"}, "run_times": {"this_property": ["Our DFT code, r²SCAN single point with Bader charges (22 atoms, 175 k-points): 21 s on 4 vCPUs (AMD EPYC)."]}}